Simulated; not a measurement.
{"formula": "PrCo9Si4", "space_group": "I4/mcm", "property": "plasma frequency and Fermi velocity", "method": {"name": "r²SCAN", "program": "Our DFT code and BoltzTraP2 26.3.1", "known_error": "In our tests on 28 metals, its plasma frequencies missed the measured ones by 13% in the median and were mostly too high, most of all in the magnets Fe and FeSn, at 1.7 and 2.6 times the measured."}, "notes": ["BoltzTraP2 interpolated the bands from 2844 irreducible k-points. The sums over the Fermi surface are at 300 K, without spin–orbit coupling. The plasma frequency is Drude's, unscreened. All electrons are taken to have one mean free path λ, which isn't calculated. Correlations that make electrons heavier are left out.", "These are the figures of the magnetic order that is given, and can change much with that order.", "The remaining notes are on the crystal's structure and ground state.", "Pr is calculated as trivalent, with its 4f electrons held in the core, so their moment and levels are left out. Its PAW file is pslibrary's, regenerated with an added f projector that was set by agreement with VASP.", "r²SCAN can give a metal moments that are too large, or that the real one lacks, and can choose the wrong order."], "values": {"plasma_frequency_eV": 2.27, "rms_fermi_velocity_1e5_m_per_s": 2.58, "resistivity_times_mean_free_path_1e-16_ohm_m2": 28.9, "lowest_plasma_frequency_eV": 2.23, "highest_plasma_frequency_eV": 2.34, "resistivity_times_mean_free_path_along_best_axis_1e-16_ohm_m2": 27.2, "resistivity_times_mean_free_path_along_worst_axis_1e-16_ohm_m2": 29.8, "spin_polarisation_of_current_percent": 95}, "structure": {"cell": {"a": 7.706, "c": 11.586}, "sites": [["Pr", "4a", 0, 0, 0.25], ["Co", "4d", 0, 0.5, 0], ["Co", "16k", 0.0679, 0.1969, 0], ["Co", "16l", 0.1277, 0.6277, 0.3201], ["Si", "16l", 0.1675, 0.6675, 0.124]], "relaxed_in": "r²SCAN", "starting_structure": "a calculated one from the Materials Project"}, "ground_state": {"method": "r²SCAN", "program": "our DFT code", "energy_above_hull_meV_per_atom": 0, "magnetic_order_without_4f_moments": "ferromagnetic"}, "notes_on_the_results": {"notes": ["The plasma frequency is 2.23 eV in the ab plane and 2.34 along c, with a root mean square of 2.27.", "The resistivity times λ is 29.8 × 10⁻¹⁶ Ω m² in the ab plane and 27.2 along c, with a harmonic mean of 28.9.", "The mean plasma frequency is 2.24 eV for the majority spin and 0.34 eV for the minority spin, which add in squares. In these sums the two spins have 0.27 and 0.09 states per eV and atom, with root-mean-square velocities of 2.96 and 0.77 × 10⁵ m/s. With one relaxation time, the current's spin polarisation is 95%, in favour of the majority spin."]}, "run_times": {"this_property": ["Our DFT code, r²SCAN single point with band energies, 35 runs (28 atoms, 400 k-points, spin-polarised): from 57 s (bands at 30 k-points) to 2.7 min (bands at 160 k-points) on 16 vCPUs (AMD EPYC), summing to 64 min.", "BoltzTraP2, band interpolation and Boltzmann transport, 6 runs (28 atoms): from 5 s (26 bands, 30 irreducible k-points) to 88 s (28 bands, 2,844 irreducible k-points) on 4 vCPUs (AMD EPYC), summing to 2.2 min.", "Together these used 17 vCPU-hours."]}}